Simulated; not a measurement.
{"formula": "Rb4TlSbCl12", "space_group": "P4/mmm", "property": "orbital make-up of the electronic states", "method": {"name": "r²SCAN+rVV10, with Löwdin's projections of the states", "program": "our DFT code", "known_error": "In our tests on 61 crystals, our DFT code and VASP agreed within 0.05 eV on a centre and 1 point on a share nine times in ten, but another choice of orbitals often changes a share by 10 to 60% of itself, and typically moves a centre by 0.1 eV, or by 0.3 for an early metal's d and 0.7 for a metal's p."}, "notes": ["Our DFT code projects the states on free atoms' orbitals, made orthogonal by Löwdin's method, and our own script averages over energy, so counts and shares are approximate.", "A shell's centre is the mean energy of the middle 80% of its filled states, over all its element's atoms, and its marks are the means around their 10% and 90% points. Its count includes its share of the bonds, so a formally empty shell has one too.", "Energies are from the valence-band top, and states are counted down to −17 eV. A shell may have gaps between its marks, so its centre is a mean and needn't be a level. Weight in a distant band can pull a mark far out, and the centre too.", "The shares of the highest filled and the lowest empty state are means over any states that are degenerate with them. Those within 0.3 eV can differ, since a flatter band nearby can outweigh that state.", "The rest of the states lies in shells that aren't named, such as most elements' outer s, or in no orbital, as between the atoms. Most metals' empty p shells aren't projected on, so their neighbours' counts and shares take in part of that weight.", "These states are calculated without spin–orbit coupling, which would split Rb 4p, Sb 5p and Tl 6p."], "caution": "The crystal's structure or ground state is in some doubt; see the notes after the results.", "structure": {"cell": {"a": 7.163, "c": 9.98}, "sites": [["Rb", "4i", 0, 0.5, 0.225], ["Tl", "1a", 0, 0, 0], ["Sb", "1d", 0.5, 0.5, 0.5], ["Cl", "2g", 0, 0, 0.2618], ["Cl", "2h", 0.5, 0.5, 0.2608], ["Cl", "4j", 0.2547, 0.2547, 0], ["Cl", "4k", 0.2637, 0.2637, 0.5]], "relaxed_in": "r²SCAN+rVV10", "starting_structure": "a calculated one from the Materials Project"}, "values": {"filled_shells": {"Rb 4p": {"electrons_per_atom": 6.0, "centre_eV": -9.05, "lower_mark_eV": -9.1, "upper_mark_eV": -9.0}, "Tl 6s": {"electrons_per_atom": 1.0, "centre_eV": -5.69, "lower_mark_eV": -12.7, "upper_mark_eV": -5.0}, "Tl 6p": {"electrons_per_atom": 1.4, "centre_eV": null, "lower_mark_eV": null, "upper_mark_eV": -2.0}, "Sb 5s": {"electrons_per_atom": 1.3, "centre_eV": -11.19, "lower_mark_eV": -16.6, "upper_mark_eV": -8.9}, "Sb 5p": {"electrons_per_atom": 2.2, "centre_eV": null, "lower_mark_eV": null, "upper_mark_eV": -5.0}, "Cl 3p": {"electrons_per_atom": 5.5, "centre_eV": -1.87, "lower_mark_eV": -4.2, "upper_mark_eV": -0.5}}, "shares_within_0.3_eV_of_the_valence_band_top_percent": {"Cl 3p": 96, "the rest": 3}, "shares_within_0.3_eV_of_the_conduction_band_bottom_percent": {"Cl 3p": 61, "Sb 5s": 31, "Tl 6s": 2, "the rest": 5}, "shares_of_the_highest_filled_state_percent": {"Cl 3p": 96, "the rest": 4}, "shares_of_the_lowest_empty_state_percent": {"Cl 3p": 57, "Sb 5s": 29, "Tl 6s": 6, "the rest": 8}}, "ground_state": {"method": "r²SCAN+rVV10", "program": "our DFT code", "energy_above_hull_meV_per_atom": 0, "magnetic_order": "none"}, "notes_on_the_results": {"notes": ["Part of Tl 6p lies far down, among the s bands, which pull its lower mark down to −13.7 eV, and can pull its centre too, which comes out at −6.77 eV, so neither is given as a value.", "Part of Sb 5p lies far down, among the s bands, which pull its lower mark down to −15.4 eV, and can pull its centre too, which comes out at −8.15 eV, so neither is given as a value.", "The highest energy at which Rb 4p holds most of the states is −8.92 eV, with no empty range between that and the next filled states.", "The remaining notes are on the crystal's structure and ground state.", "At its size, the gap in r²SCAN+rVV10 is typically 20 to 40% too narrow, by our tests, and can be under half the real one."]}, "run_times": {"this_property": ["Our DFT code, r²SCAN+rVV10 single point with density of states (18 atoms, 48 k-points, 384-point k-mesh for the density of states): 69 s on 16 vCPUs (Intel Xeon)."]}}